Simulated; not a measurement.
{"formula": "Cu0.75Ag0.25AlTe2", "space_group": "I-42d", "property": "random alloy", "of": {"alloy": "Cu1-xAgxAlTe2", "x": 0.25}, "method": {"name": "r²SCAN+rVV10 on a special quasirandom cell of 96 atoms, at 0 K and without the entropy of mixing; the gap is HSE06's without spin–orbit coupling, self-consistent on one k-point, plus what a dense mesh adds in the end members, and with degenerate band edges averaged", "program": "The DFT code, and icet 4.0 for the arrangement", "known_error": "In our tests on 14 alloys of tetrahedral semiconductors, the gap (with spin–orbit coupling, where that was calculated) was on average 0.2 eV narrower than the measured one (mostly at low temperature); outside the nitrides the bowing was on average 0.1 eV off, and usually too small; and six alloys' interaction parameters lay on average 0.03 eV from those fitted to phase diagrams, usually above."}, "notes": ["A point with no name holds a band edge of an end member, and in the alloy may lie on a valley's slope.", "The gap with spin–orbit coupling is HSE06's, less the 0.15 eV that the coupling takes from the end members' gaps in r²SCAN+rVV10, in proportion.", "The distances are means over each shared site's 4 nearest atoms.", "The formation energy is relative to fcc Cu, fcc Ag, fcc Al and trigonal Te.", "Coordinates of k are in the reciprocal axes of the conventional cell."], "values": {"band_gap_eV": 2.18, "band_gap_with_spin_orbit_eV": 2.03, "gap_type": "direct", "valence_top_at": "Γ", "conduction_bottom_at": "Γ", "gaps_to_the_conduction_edge_at_other_points_eV": {"near k = (0.06, 0, 1)": 2.39, "zone-boundary point k = (0.5, 0.5, 0)": 2.41}, "bowing_at_this_x_eV": 0.24, "end_members_gaps_in_this_structure_eV": {"CuAlTe2": 2.27, "AgAlTe2": 2.12}, "mixing_energy_meV_per_atom": 4.7, "interaction_parameter_eV_per_shared_site": 0.099, "formation_energy_eV_per_atom": -0.393, "density_g_per_cm3": 5.33, "volume_Å3_per_atom": 27.8, "volume_above_vegards_law_percent": 0.0, "mean_nearest_neighbour_distances_Å": {"Cu–Te": 2.58, "Ag–Te": 2.74}}, "structure": {"cell": {"a": 6.083, "c": 12.018}, "sites": [[{"Cu": 0.75, "Ag": 0.25}, "4a", 0, 0, 0], ["Al", "4b", 0, 0, 0.5], ["Te", "8d", 0.2483, 0.25, 0.125]], "relaxed_in": "r²SCAN+rVV10", "starting_structure": "one between the relaxed CuAlTe2 and AgAlTe2, both begun in the structure of CuAlTe2, which is a calculated one from the Materials Project"}, "ground_state": {"method": "r²SCAN+rVV10", "program": "dft", "energy_above_hull_meV_per_atom": 5}, "notes_on_the_results": {"notes": ["The structure is the supercell's average, in CuAlTe2's symmetry, and the atoms lie up to 0.19 Å from its sites. A learned potential took the relaxation's first steps, and DFT finished it."]}, "run_times": {"this_property": ["r²SCAN+rVV10 single point, 4 runs (8 atoms): from 4 s (32 k-points) to 13 s (96 k-points) on 4 vCPUs (AMD EPYC), summing to 31 s.", "r²SCAN+rVV10 relaxation (8 atoms, 75 k-points, 5 steps): 21 s on 4 vCPUs (AMD EPYC).", "r²SCAN+rVV10 single point with band energies, 2 runs (8 atoms, 75 k-points): 8 s (bands at 30 k-points) and 10 s (bands at 49 k-points) on 4 vCPUs (AMD EPYC).", "r²SCAN+rVV10+SOC single point with band energies (8 atoms, 32 k-points, bands at 9 k-points): 31 s on 4 vCPUs (AMD EPYC).", "r²SCAN+rVV10+SOC single point with band energies (8 atoms, 32 k-points, with a search for the band edges over many further k-points): 13 s on 16 vCPUs (AMD EPYC).", "The learned potential PET-MAD, first guess at the structure, which DFT may not use (8 atoms): 13 s on 4 vCPUs (AMD EPYC).", "r²SCAN+rVV10 single point, 4 runs (8 atoms): from 9 s (36 k-points, spin-polarised) to 30 s (96 k-points) on 4 vCPUs (Intel Xeon), summing to 72 s.", "r²SCAN+rVV10 relaxation, 2 runs (8 atoms): 11 s (32 k-points, 4 steps) and 27 s (36 k-points, 5 steps) on 4 vCPUs (Intel Xeon).", "r²SCAN+rVV10 relaxation (96 atoms, 2×2×2 k-mesh, 4 steps): 3.5 min on 16 vCPUs (Intel Xeon).", "r²SCAN+rVV10 single point with band energies, 4 runs (8 atoms): from 5 s (36 k-points, bands at 3 k-points) to 18 s (12 k-points, bands at 4 k-points) on 4 vCPUs (Intel Xeon), summing to 54 s.", "r²SCAN+rVV10 single point with band energies (96 atoms, 1 k-point, bands at 7 k-points): 93 s on 16 vCPUs (Intel Xeon).", "The learned potential PET-MAD, relaxations of the shaken end members, with the choice of their supercell (96 atoms): 33 s on 4 vCPUs (Intel Xeon).", "HSE06 single point with band energies, 4 runs (8 atoms, bands at 4 k-points): from 24 s (12 k-points) to 61 s (75 k-points) on 16 vCPUs (Intel Xeon), summing to 2.9 min.", "icet and the learned potential PET-MAD, search for a special quasirandom structure, and its relaxation to start DFT from (96 atoms): 2.0 min on 4 vCPUs (AMD EPYC).", "r²SCAN+rVV10+SOC single point with band energies, 2 runs (8 atoms, 12 k-points, bands at 4 k-points): 50 to 53 s each on 4 vCPUs (Intel Xeon).", "HSE06 single point with unfolded bands (96 atoms, 1 k-point, bands at 3 k-points): 97 min on 32 vCPUs (Intel Xeon).", "Together these used 55 vCPU-hours.", "Of these, the runs added for a random alloy's supercell (methods run: r²SCAN+rVV10, a learned potential, HSE06, r²SCAN+rVV10+SOC) used 55 vCPU-hours.", "A calculation may also rest on runs that weren't added for it.", "Its runs, timed or not, include those on its pure end members."]}}